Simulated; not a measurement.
{"material": "Si/Si₀.₃₁₂₅Ge₀.₆₈₇₅ on Si₀.₇₅Ge₀.₂₅(001)", "family": "junctions of silicon, germanium and tin", "design": {"substrate": "Si0.75Ge0.25", "face": "001", "first": "Si", "second": "Si0.3125Ge0.6875"}, "junction": "Si/Si₀.₃₁₂₅Ge₀.₆₈₇₅ on Si₀.₇₅Ge₀.₂₅(001)", "substrate": "Si0.75Ge0.25", "face": "001", "method": "VASP. Each layer is strained to the substrate's lattice and relaxed in r²SCAN+rVV10. Its band edges are HSE06's, plus the shift that spin–orbit coupling gives the valence edge in r²SCAN. A superlattice of the two, relaxed in r²SCAN, lines them up. An alloy's conduction edge is the centre of its lowest unfolded valley. Its valence edge comes from the centre of its cell's three top levels, split again by the standard three-band formula, with its parents' calculated splitting under this strain and the cell's own strength of spin–orbit coupling.", "check_against_measurements": {"summary": "Against 19 measured junctions on (001), the barrier for holes missed by 0.10 eV on average, which passed narrowly. Most were measured by only one laboratory each, 17 have pure silicon as one side, and only three differ in tin, by up to 10%. The four barriers for electrons all join silicon to alloys with at most 35% germanium, so those in germanium-rich or tin alloys are unchecked, as are junctions of germanium with its tin alloys, the (110) face and the gaps.", "properties": {"barrier for holes": {"bar": "met", "least_change_taken_as_resolved": "0.2 eV"}, "barrier for electrons": {"bar": "missed, with only four measured junctions against the six needed, though those were 0.05 eV off on average", "least_change_taken_as_resolved": "0.2 eV"}}}, "limits": "The atoms are at rest and the interfaces abrupt. Each layer is taken as coherent and uniform, whether or not it could be grown so. This method's gaps are mostly too small, by up to about 0.3 eV in cubic III–V compounds, 0.5 in cubic II–VI ones and 0.9 in ZnO, so it can close a narrow gap that is really open. Against the centre of the top levels in cells of 256 atoms, in r²SCAN without spin–orbit coupling, an alloy's valence edge was mostly within 0.04 eV, but up to 0.12 too low in alloys of very unlike anions, whose highest, partly localised level lay up to 0.18 above it. The small cell also mixes the valleys, so the conduction edge can lie 0.3 eV above the cell's lowest level, and is then uncertain by about 0.1.", "definition": "A barrier is the step in energy that a carrier meets in passing from the first layer into the second, as the mean of the superlattice's two interfaces. For electrons it is the second layer's conduction edge less the first's, and for holes the first layer's valence edge less the second's.", "barriers_eV": {"HSE06": {"electrons": 0.401, "holes": -0.521}, "HSE06 with spin–orbit coupling": {"electrons": 0.401, "holes": -0.592}}, "alignment_as_calculated": "of type II, with electrons in the first layer and holes in the second, whose edges lie 0.37 eV apart", "first_layer": {"material": "Si", "cell": "four atoms", "unstrained_a_by_Vegards_law_A": 5.432, "mean_strain_in_plane_percent": 0.99, "strain_along_growth_axis_percent": -0.77, "mean_tensile_stress_in_plane_GPa": 1.8, "mean_bond_lengths_A": {"Si–Si": 2.362}, "band_gap_eV": {"HSE06": 0.964, "HSE06 with spin–orbit coupling": 0.961}, "HSE06_valleys_above_conduction_edge_eV": {"Δ": [0.16, 0.16, 0.0], "X": [0.31, 0.31, 0.16], "L": [1.12, 1.12, 1.12, 1.12], "Γ": [2.22]}, "r2SCAN_splitting_of_top_two_valence_bands_eV": 0.117, "structure_before_relaxing": {"cell_A": [[3.879, 0.0, 0.0], [0.0, 3.879, 0.0], [0.0, 0.0, 5.382]], "symbols": ["Si", "Si", "Si", "Si"], "positions_A": [[0.0, 0.0, 0.673], [1.94, 0.0, 2.018], [1.94, 1.94, 3.364], [0.0, 1.94, 4.709]]}, "structure_after_relaxing": {"cell_A": [[3.879, 0.0, 0.0], [0.0, 3.879, 0.0], [0.0, 0.0, 5.39]], "symbols": ["Si", "Si", "Si", "Si"], "positions_A": [[-0.0, 0.0, 0.674], [1.94, -0.0, 2.021], [1.94, 1.94, 3.369], [0.0, 1.94, 4.716]]}}, "second_layer": {"material": "Si0.3125Ge0.6875", "cell": "one special quasirandom structure of 32 atoms", "unstrained_a_by_Vegards_law_A": 5.582, "mean_strain_in_plane_percent": -1.72, "strain_along_growth_axis_percent": 1.06, "mean_tensile_stress_in_plane_GPa": -2.7, "mean_bond_lengths_A": {"Ge–Ge": 2.422, "Si–Ge": 2.383, "Si–Si": 2.348}, "band_gap_eV": {"HSE06": 0.845, "HSE06 with spin–orbit coupling": 0.771}, "HSE06_valleys_above_conduction_edge_eV": {"Δ": [0.0, 0.0, 0.23], "X": [0.13, 0.13, 0.32], "L": [0.34, 0.35, 0.35, 0.35], "Γ": [1.2]}, "splitting_of_top_two_valence_bands_from_its_parents_under_this_strain_eV": 0.1, "small_cells_own_highest_level_above_the_valence_edge_eV": -0.002, "structure_before_relaxing": {"cell_A": [[7.758, 0.0, 0.0], [0.0, 7.758, 0.0], [0.0, 0.0, 11.348]], "symbols": ["Si", "Si", "Ge", "Ge", "Si", "Ge", "Si", "Si", "Si", "Ge", "Ge", "Ge", "Ge", "Ge", "Si", "Ge", "Ge", "Ge", "Ge", "Si", "Ge", "Ge", "Ge", "Ge", "Ge", "Ge", "Ge", "Ge", "Ge", "Ge", "Si", "Si"], "positions_A": [[0.0, 0.0, 0.709], [1.94, 0.0, 2.128], [1.94, 1.94, 3.546], [0.0, 1.94, 4.965], [0.0, 0.0, 6.383], [1.94, 0.0, 7.801], [1.94, 1.94, 9.22], [0.0, 1.94, 10.638], [0.0, 3.879, 0.709], [1.94, 3.879, 2.128], [1.94, 5.819, 3.546], [0.0, 5.819, 4.965], [0.0, 3.879, 6.383], [1.94, 3.879, 7.801], [1.94, 5.819, 9.22], [0.0, 5.819, 10.638], [3.879, 0.0, 0.709], [5.819, 0.0, 2.128], [5.819, 1.94, 3.546], [3.879, 1.94, 4.965], [3.879, 0.0, 6.383], [5.819, 0.0, 7.801], [5.819, 1.94, 9.22], [3.879, 1.94, 10.638], [3.879, 3.879, 0.709], [5.819, 3.879, 2.128], [5.819, 5.819, 3.546], [3.879, 5.819, 4.965], [3.879, 3.879, 6.383], [5.819, 3.879, 7.801], [5.819, 5.819, 9.22], [3.879, 5.819, 10.638]]}, "structure_after_relaxing": {"cell_A": [[7.758, 0.0, 0.0], [0.0, 7.758, 0.0], [0.0, 0.0, 11.282]], "symbols": ["Si", "Si", "Ge", "Ge", "Si", "Ge", "Si", "Si", "Si", "Ge", "Ge", "Ge", "Ge", "Ge", "Si", "Ge", "Ge", "Ge", "Ge", "Si", "Ge", "Ge", "Ge", "Ge", "Ge", "Ge", "Ge", "Ge", "Ge", "Ge", "Si", "Si"], "positions_A": [[0.028, 0.024, 0.695], [1.918, 0.001, 2.084], [1.958, 1.91, 3.515], [0.003, 1.91, 4.964], [0.005, -0.007, 6.37], [1.913, 0.003, 7.79], [1.905, 1.935, 9.192], [0.03, 1.935, 10.604], [0.006, 3.855, 0.673], [1.914, 3.878, 2.088], [1.924, 5.848, 3.49], [0.009, 5.85, 4.958], [0.008, 3.887, 6.365], [1.939, 3.876, 7.813], [1.956, 5.823, 9.186], [0.004, 5.822, 10.583], [3.849, -0.03, 0.69], [5.841, 0.005, 2.078], [5.799, 1.936, 3.537], [3.874, 1.935, 4.93], [3.874, 0.026, 6.347], [5.844, -0.023, 7.765], [5.856, 1.931, 9.199], [3.851, 1.931, 10.555], [3.876, 3.909, 0.665], [5.847, 3.874, 2.082], [5.835, 5.822, 3.514], [3.87, 5.822, 4.924], [3.869, 3.851, 6.342], [5.817, 3.902, 7.79], [5.802, 5.829, 9.191], [3.875, 5.829, 10.534]]}}, "superlattice_before_relaxing": {"cell_A": [[7.758, 0.0, 0.0], [0.0, 7.758, 0.0], [0.0, 0.0, 33.093]], "symbols": ["Si", "Si", "Si", "Si", "Si", "Si", "Si", "Si", "Si", "Si", "Si", "Si", "Si", "Si", "Si", "Si", "Si", "Si", "Si", "Si", "Si", "Si", "Si", "Si", "Si", "Si", "Si", "Si", "Si", "Si", "Si", "Si", "Si", "Si", "Si", "Si", "Si", "Si", "Si", "Si", "Si", "Si", "Si", "Si", "Si", "Si", "Si", "Si", "Si", "Si", "Ge", "Ge", "Si", "Ge", "Si", "Si", "Si", "Ge", "Ge", "Ge", "Ge", "Ge", "Si", "Ge", "Ge", "Ge", "Ge", "Si", "Ge", "Ge", "Ge", "Ge", "Ge", "Ge", "Ge", "Ge", "Ge", "Ge", "Si", "Si", "Si", "Si", "Ge", "Ge", "Si", "Ge", "Ge", "Ge", "Ge", "Ge", "Ge", "Si", "Ge", "Ge", "Ge", "Ge"], "positions_A": [[0.0, 0.0, 0.674], [1.94, 0.0, 2.021], [1.94, 1.94, 3.369], [0.0, 1.94, 4.716], [0.0, 0.0, 6.064], [1.94, 0.0, 7.411], [1.94, 1.94, 8.759], [0.0, 1.94, 10.106], [0.0, 0.0, 11.454], [1.94, 0.0, 12.801], [1.94, 1.94, 14.149], [0.0, 1.94, 15.497], [0.0, 3.879, 0.674], [1.94, 3.879, 2.021], [1.94, 5.819, 3.369], [0.0, 5.819, 4.716], [0.0, 3.879, 6.064], [1.94, 3.879, 7.411], [1.94, 5.819, 8.759], [0.0, 5.819, 10.106], [0.0, 3.879, 11.454], [1.94, 3.879, 12.801], [1.94, 5.819, 14.149], [0.0, 5.819, 15.497], [3.879, 0.0, 0.674], [5.819, 0.0, 2.021], [5.819, 1.94, 3.369], [3.879, 1.94, 4.716], [3.879, 0.0, 6.064], [5.819, 0.0, 7.411], [5.819, 1.94, 8.759], [3.879, 1.94, 10.106], [3.879, 0.0, 11.454], [5.819, 0.0, 12.801], [5.819, 1.94, 14.149], [3.879, 1.94, 15.497], [3.879, 3.879, 0.674], [5.819, 3.879, 2.021], [5.819, 5.819, 3.369], [3.879, 5.819, 4.716], [3.879, 3.879, 6.064], [5.819, 3.879, 7.411], [5.819, 5.819, 8.759], [3.879, 5.819, 10.106], [3.879, 3.879, 11.454], [5.819, 3.879, 12.801], [5.819, 5.819, 14.149], [3.879, 5.819, 15.497], [0.028, 0.024, 16.866], [1.918, 0.001, 18.255], [1.958, 1.91, 19.685], [0.003, 1.91, 21.135], [0.005, 7.751, 22.54], [1.913, 0.003, 23.96], [1.905, 1.935, 25.362], [0.03, 1.935, 26.774], [0.006, 3.855, 16.843], [1.914, 3.878, 18.258], [1.924, 5.848, 19.66], [0.009, 5.85, 21.128], [0.008, 3.887, 22.535], [1.939, 3.876, 23.983], [1.956, 5.823, 25.357], [0.004, 5.822, 26.753], [3.849, 7.729, 16.86], [5.841, 0.005, 18.248], [5.799, 1.936, 19.707], [3.874, 1.935, 21.1], [3.874, 0.026, 22.517], [5.844, 7.736, 23.935], [5.856, 1.931, 25.369], [3.851, 1.931, 26.725], [3.876, 3.909, 16.836], [5.847, 3.874, 18.252], [5.835, 5.822, 19.684], [3.87, 5.822, 21.094], [3.869, 3.851, 22.512], [5.817, 3.902, 23.96], [5.802, 5.829, 25.361], [3.875, 5.829, 26.705], [0.028, 0.024, 28.148], [1.918, 0.001, 29.537], [1.958, 1.91, 30.967], [0.003, 1.91, 32.417], [0.006, 3.855, 28.125], [1.914, 3.878, 29.54], [1.924, 5.848, 30.942], [0.009, 5.85, 32.41], [3.849, 7.729, 28.142], [5.841, 0.005, 29.53], [5.799, 1.936, 30.989], [3.874, 1.935, 32.382], [3.876, 3.909, 28.118], [5.847, 3.874, 29.534], [5.835, 5.822, 30.966], [3.87, 5.822, 32.376]]}, "superlattice_after_relaxing": {"cell_A": [[7.758, 0.0, 0.0], [0.0, 7.758, 0.0], [0.0, 0.0, 33.093]], "symbols": ["Si", "Si", "Si", "Si", "Si", "Si", "Si", "Si", "Si", "Si", "Si", "Si", "Si", "Si", "Si", "Si", "Si", "Si", "Si", "Si", "Si", "Si", "Si", "Si", "Si", "Si", "Si", "Si", "Si", "Si", "Si", "Si", "Si", "Si", "Si", "Si", "Si", "Si", "Si", "Si", "Si", "Si", "Si", "Si", "Si", "Si", "Si", "Si", "Si", "Si", "Ge", "Ge", "Si", "Ge", "Si", "Si", "Si", "Ge", "Ge", "Ge", "Ge", "Ge", "Si", "Ge", "Ge", "Ge", "Ge", "Si", "Ge", "Ge", "Ge", "Ge", "Ge", "Ge", "Ge", "Ge", "Ge", "Ge", "Si", "Si", "Si", "Si", "Ge", "Ge", "Si", "Ge", "Ge", "Ge", "Ge", "Ge", "Ge", "Si", "Ge", "Ge", "Ge", "Ge"], "positions_A": [[0.0, 0.004, 0.712], [1.949, 0.004, 2.034], [1.943, 1.941, 3.38], [-0.0, 1.94, 4.72], [-0.0, -0.001, 6.063], [1.939, -0.0, 7.411], [1.94, 1.94, 8.757], [-0.001, 1.94, 10.1], [0.0, -0.001, 11.442], [1.935, -0.001, 12.789], [1.932, 1.94, 14.13], [0.005, 1.935, 15.495], [0.006, 3.876, 0.701], [1.947, 3.875, 2.031], [1.945, 5.818, 3.373], [-0.0, 5.818, 4.714], [-0.0, 3.881, 6.064], [1.939, 3.88, 7.411], [1.941, 5.818, 8.757], [-0.001, 5.818, 10.099], [-0.002, 3.88, 11.444], [1.935, 3.88, 12.789], [1.927, 5.818, 14.134], [0.005, 5.822, 15.509], [3.879, 0.023, 0.674], [5.809, 0.004, 2.033], [5.816, 1.942, 3.377], [3.88, 1.94, 4.725], [3.88, -0.001, 6.067], [5.819, -0.0, 7.411], [5.818, 1.94, 8.756], [3.88, 1.94, 10.104], [3.88, -0.0, 11.45], [5.824, -0.001, 12.79], [5.826, 1.934, 14.14], [3.875, 1.937, 15.456], [3.874, 3.856, 0.666], [5.811, 3.875, 2.02], [5.814, 5.816, 3.369], [3.88, 5.818, 4.722], [3.879, 3.88, 6.068], [5.819, 3.88, 7.411], [5.818, 5.819, 8.756], [3.88, 5.818, 10.104], [3.881, 3.88, 11.452], [5.824, 3.88, 12.799], [5.832, 5.824, 14.143], [3.875, 5.822, 15.456], [0.024, 0.009, 16.86], [1.916, 0.009, 18.248], [1.954, 1.908, 19.688], [0.003, 1.909, 21.141], [0.006, 7.75, 22.544], [1.913, 0.003, 23.964], [1.904, 1.934, 25.366], [0.032, 1.934, 26.779], [0.001, 3.87, 16.838], [1.91, 3.871, 18.256], [1.925, 5.85, 19.652], [0.01, 5.851, 21.127], [0.009, 3.888, 22.539], [1.939, 3.876, 23.989], [1.956, 5.824, 25.36], [0.005, 5.823, 26.755], [3.851, 7.759, 16.851], [5.841, 0.007, 18.25], [5.801, 1.935, 19.713], [3.872, 1.935, 21.101], [3.873, 0.027, 22.519], [5.844, 7.735, 23.938], [5.859, 1.93, 25.373], [3.85, 1.93, 26.727], [3.879, 3.879, 16.837], [5.849, 3.872, 18.258], [5.831, 5.823, 19.686], [3.868, 5.822, 21.096], [3.868, 3.851, 22.515], [5.816, 3.903, 23.963], [5.802, 5.829, 25.365], [3.875, 5.831, 26.704], [0.03, 0.023, 28.15], [1.918, -0.0, 29.542], [1.964, 1.913, 30.966], [0.005, 1.935, 32.408], [0.007, 3.855, 28.126], [1.917, 3.879, 29.539], [1.926, 5.845, 30.951], [0.004, 5.824, 32.422], [3.848, 7.727, 28.145], [5.843, 0.006, 29.532], [5.794, 1.94, 30.989], [3.874, 1.935, 32.396], [3.876, 3.912, 28.114], [5.845, 3.873, 29.53], [5.834, 5.818, 30.965], [3.877, 5.822, 32.39]]}, "run_times": ["r²SCAN+rVV10 relaxation of a strained layer in VASP, 2 runs (4 to 32 atoms): 111 to 2,007 s each on 16 vCPUs (AMD EPYC).", "r²SCAN and HSE06 levels of a strained layer in VASP, 2 runs (4 to 32 atoms): 34 to 2,650 s each on 16 vCPUs (AMD EPYC, Intel Xeon).", "r²SCAN levels of a strained layer, without and with spin–orbit coupling, in VASP, 2 runs (4 to 32 atoms): 35 to 1,078 s each on 16 vCPUs (AMD EPYC, Intel Xeon).", "r²SCAN relaxation of the superlattice in VASP (96 atoms): 471 s on 60 vCPUs (AMD EPYC)."]}